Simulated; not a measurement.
{"formula": "CdO", "space_group": "Fm-3m", "property": "sound speeds, the Debye temperature, and rough estimates of the thermal conductivity", "method": {"name": "Christoffel's equation for sound, starting from the crystal as relaxed in revPBE", "program": "dft", "run_in": "revPBE", "by_quantity": ["Debye temperature, longitudinal speed of sound, transverse speed of sound: revPBE, from the elastic constants"], "in_general": "The elastic constants, from strained cells in the ground state's own method, give the speeds and the Debye temperature. Cahill's model gives the conductivity of a glass, and Slack's formula a rough one for the crystal, with no scattering calculated and the anharmonicity guessed from Poisson's ratio. In our test on 51 measured crystals, with r²SCAN's elastic constants, Slack's was typically off by a factor of 2.6, either way. The ground state's own program gives the stresses. Our own scripts fit the elastic constants to them, and apply the published formulas."}, "values": {"longitudinal_sound_speed_of_a_polycrystal_in_km/s": 4.72, "shear_sound_speed_of_a_polycrystal_in_km/s": 2.33, "Debye_mean_of_the_sound_speeds_in_km/s": 2.61, "highest_sound_speed_in_any_direction_in_km/s": 4.82, "lowest_sound_speed_in_any_direction_in_km/s": 2.14, "acoustic_impedance_of_a_polycrystal_in_MRayl": 36.2, "Debye_temperature_from_the_elastic_constants_in_K": 324, "least_lattice_thermal_conductivity_at_300_K_by_Cahill's_model_in_W/(m_K)": 0.82, "lattice_thermal_conductivity_at_300_K_by_Slack's_formula_in_W/(m_K)": null}, "structure": {"cell": {"a": 4.808}, "sites": [["Cd", "4a", 0, 0, 0], ["O", "4b", 0.5, 0.5, 0.5]], "relaxed_in": "revPBE", "starting_structure": "a measured one from the Crystallography Open Database"}, "notes_on_the_results": {"notes": ["Sound, from the elastic constants by the DFT code's revPBE: in a polycrystal 4.72 km/s lengthwise and 2.33 in shear, from a bulk modulus of 116 GPa, a shear modulus of 41.7 GPa and a density of 7.67 g/cm³. Its acoustic impedance is 36.2 MRayl.", "The three waves' speeds in km/s are 4.60, 2.47 and 2.47 along a. Over all directions they range from 2.14 to 4.82.", "Debye temperature: 324 K, from a mean speed of 2.61 km/s, which is over the single crystal's directions and weights the slowest waves most.", "Cahill's model gives 0.82 W/(m K) at 300 K for the conductivity that its lattice would have as a glass, which is roughly the least that it could have.", "In revPBE it is a metal, whose electrons carry and scatter heat, so Slack's estimate is left out."]}, "run_times": {"this_calculation": ["revPBE relaxation in a fixed cell for the elastic constants, 2 runs (2 atoms, 24×24×24 k-mesh, 1 step): 4 to 14 s each on 16 vCPUs (Intel Xeon)."]}}